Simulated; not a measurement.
{"formula": "Li2PuAsN", "space_group": "I4/mcm", "property": "magnetic ground state among collinear orders", "method": {"name": "r²SCAN", "program": "dft", "known_error": "On compounds of Ce, Yb and the actinides in our tests, it told rightly whether a magnet has a net moment or is an antiferromagnet in 29 of 41, and gave moments to 30 of 43 that have no magnetic order."}, "notes": ["The moments are spins alone, and a site's is that within a sphere whose radius is about 0.4 of its atom's shortest bond.", "The values with spin–orbit coupling rest on a further run, with no atom moved and the spins started along c. All the others leave it out. A small change in an actinide's spin doesn't show that the coupling matters little.", "A partly filled 5f shell has several states in r²SCAN, and a calculation can end in one that is up to 0.1 eV per atom above the lowest, with another gap and another ranking of the magnetic orders.", "The moments on plutonium are the spins alone, without the orbital moment, which opposes the spin and is usually as large or larger. The real moments on plutonium, and their order, may be quite different, or they may vanish.", "The fillings of the 5f orbitals in these states weren't compared, so some of the difference between them may not be a coupling of the spins.", "r²SCAN puts the filled 5f levels of plutonium too high and the empty ones too low, so the real gap may be much wider than r²SCAN's.", "The ground state's two gaps alone don't show whether spin–orbit coupling has inverted the bands.", "With spin–orbit coupling a gap in r²SCAN is usually too narrow, unless the bands are inverted, so it needn't be nearer the real one than the gap without."], "caution": "Some of these results are doubtful; see the notes after them.", "structure": {"cell": {"a": 5.968, "c": 8.782}, "sites": [["Li", "8h", 0.1752, 0.6752, 0], ["Pu", "4a", 0, 0, 0.25], ["As", "4b", 0, 0.5, 0.25], ["N", "4c", 0, 0, 0]], "relaxed_in": "r²SCAN", "starting_structure": "a calculated one from the Alexandria database"}, "values": {"magnetic_order": "antiferromagnetic", "kind_of_order_is_decided_in_this_method": true, "net_moment_μB_per_formula_unit": 0.0, "site_moments_μB": {"Pu": [3.77, -3.77]}, "with_spin_orbit": {"sizes_of_spin_moments_μB": {"Pu": 3.55}}, "without_it_on_the_same_k_points": {"sizes_of_spin_moments_μB": {"Pu": 3.77}}, "list_of_orders_from_another_structure_or_filling": [{"order": "the ground state's order (spins opposed in half of the Pu–Pu pairs at 4.18 Å and all at 4.40 Å)", "energy_meV_per_magnetic_atom": -154}, {"order": "spins opposed in half of the Pu–Pu pairs at 4.18 Å and half at 4.40 Å", "energy_meV_per_magnetic_atom": -140}, {"order": "spins opposed in half of the Pu–Pu pairs at 4.18 Å and none at 4.40 Å", "energy_meV_per_magnetic_atom": -98}, {"order": "spins opposed in all of the Pu–Pu pairs at 4.18 Å and all at 4.40 Å", "energy_meV_per_magnetic_atom": -60}, {"order": "parallel spins", "energy_meV_per_magnetic_atom": 0}]}, "ground_state": {"method": "r²SCAN", "program": "dft", "energy_above_hull_meV_per_atom": 34}, "notes_on_the_results": {"notes": ["By their coarse meshes of k-points, the list's energies can be several meV off.", "The runs in the list of orders had another structure, spin state or filling of the orbitals than the ground state, so their energies don't measure the coupling of its spins.", "Spins are opposed in half of the Pu–Pu pairs at 4.22 Å and in all at 4.39 Å. The pairs that N bridges at over 140° are Pu–N–Pu at 4.39 Å (180°), all opposed.", "This is the lowest state found from seven collinear starts. The list's distances and energies, per Pu, are from rougher runs with fewer k-points, on the structure to which parallel spins first relaxed. With the two compared states relaxed and with the full k-points, this state lies 85 meV per Pu below parallel spins. The list leaves out further states, from −44 up. In the list, the states at −98 and 0 are metals.", "Parallel spins gain 76 meV per Pu by a distortion that changes the crystal's symmetry, to which an opposed order led, and the comparison allows for that. Much of that gain may come from another filling of the f orbitals, and not from the atoms' moves.", "In its magnetic order, a distortion strains the crystal by up to 0.8% and shifts atoms by up to 0.01 Å, which is averaged out in the structure that is given."]}}